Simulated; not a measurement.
{"material": "amorphous Si₁O₁.₂₂N₀.₅₂ on GaN", "family": "amorphous insulators on GaN and silicon carbide", "design": {"channel": "GaN", "host": "Si", "guest": null, "share": 0.1, "nitrogen": 0.3}, "what": "band alignment of amorphous Si₁O₁.₂₂N₀.₅₂ on GaN(0001)", "method": "The line-up is the mean of 10 stacks in r²SCAN, and the insulator's edges are the median of 6 vibrating cells in dielectric-dependent PBE0. All were quenched with the learned potential PET-MAD. The channel's edges are HSE06's, with spin–orbit coupling. The code is our DFT code, but for the channel's lattice and spin–orbit shift and the permittivity, which are VASP's. The interfaces are abrupt, with no interlayer. A stack has a gap if r²SCAN gives it over 0.3 eV at its one k-point. The others are averaged in, and the barriers are unsound if they are the majority. The optical permittivity is from r²SCAN in VASP.", "check_against_measurements": {"summary": "Barriers for holes were compared with 18 photoemission values from three groups, mostly of simple oxides on GaN. A change of insulator within one group's values was 0.63 eV off, against 1.03 eV for predicting no change, but among the metal oxides alone it was hardly better than predicting no change. Barriers for electrons failed the same check (1.6 eV off, no better than no change), and oxynitrides, the interface's own dipole and the other properties are unchecked.", "properties": {"barrier for holes": {"bar": "missed, with an error in a change of 0.63 eV, where 0.5 was allowed and predicting no change gives 1.03", "least_change_taken_as_resolved": "0.65 eV"}}, "failed": {"barrier for electrons": "an error in a change of 1.63 eV, against a bar of 0.50 and 1.60 for predicting no change"}}, "known_limit": "Against 12 measured cases on GaN and SiC, ten of this method's conduction edges were within about 0.8 eV, as often high as low. MgO's was about 3 eV too low, and that of an oxide of Al and Ti 1.5 eV too high. So a change in the barrier for electrons between insulators was no better than predicting none.", "caveats": ["By our own rule, a cell is partly crystallised if its cations' strongest Bragg peak is over half a perfect crystal's. Glassy ones have 0.15 to 0.4 of it, and some lie between.", "The hybrid's gaps of these glasses can miss those of real films by about 2 eV either way. Silica's is 9.9 eV against a measured 8.9 (Afanas'ev and Stesmans, 2000), and MgO's barriers on GaN are 2.3 eV for holes and 0.1 for electrons, against a measured 1.2 and 2.8 (Supardan and colleagues, 2019)."], "against_photoemission": "This very pair wasn't compared. In the check's SiO₂ on GaN, the barrier for holes is within 0.1 eV of the median of 2 series of measurements (whose values span 1.2 eV). Nitrogen moves the valence edge, and this design may miss by another amount.", "percent_of_stacks_with_a_gap": 70.0, "channel_gap_ev": 3.154, "values": {"electron_barrier_ev": 3.227, "hole_barrier_ev": 0.194, "insulator_gap_ev": 6.576, "density_g_cm3": 2.412, "optical_permittivity": 2.592}, "standard_errors_of_sampling": {"electron_barrier_ev": 0.199, "hole_barrier_ev": 0.227, "insulator_gap_ev": 0.314, "density_g_cm3": 0.021, "optical_permittivity": 0.024}, "partly_crystallised_but_counted_with_the_rest": {"stacks": "0 of 10", "cells_of_the_glass": "0 of 6"}, "definitions": "The barrier for holes is the channel's valence edge less the insulator's, and that for electrons is the insulator's conduction edge less the channel's. By our own rule, the glass's valence edge passes over one filled level for every 20 anions, which in oxides usually puts it 0.2 to 0.7 eV under the highest, and with nitrogen can put it further. Its conduction edge passes over up to as many empty levels that are spread over fewer than ten atoms.", "run_times": ["r²SCAN and HSE06 on the channel's crystal in our DFT code (4 atoms): 11 s on 16 vCPUs (Intel Xeon).", "melt, quench and vibrations of the glass with PET-MAD, 6 runs (118 atoms): 2,823 to 2,901 s each on 4 vCPUs (AMD EPYC).", "r²SCAN relaxation of the glass in our DFT code, 6 runs (118 atoms): 81 to 374 s each on 16 vCPUs (AMD EPYC, Intel Xeon).", "levels of the glass in our DFT code, once with HSE06 and twice with dielectric-dependent PBE0, 6 runs (118 atoms): 159 to 203 s each on 16 vCPUs (AMD EPYC).", "melt and quench of the insulator on the channel with PET-MAD, 10 runs (302 atoms): 615 to 4,286 s each on 16 vCPUs (AMD EPYC, Intel Xeon).", "r²SCAN relaxation of the stack in our DFT code, 10 runs (392 atoms): 285 to 813 s each on 16 vCPUs (AMD EPYC, Intel Xeon)."]}